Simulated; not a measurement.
{"formula": "Rb2(OH)I", "space_group": "P2_1/m", "property": "relaxed structure and formation energy", "method": {"name": "r²SCAN+rVV10", "program": "dft"}, "notes": ["A learned potential took the relaxation's first steps, and DFT finished it. No distortion of lower symmetry was looked for, except any that an order of spins or orbitals brings, so the crystal may be unstable against one.", "The values with spin–orbit coupling rest on a further run, with no atom moved. All the others leave it out.", "The hull is built from a list of measured and predicted phases of these elements, in the same method. Most of those were relaxed by a learned potential and then loosely by DFT, which in a few left the potential's cell as it was.", "The formation energy leaves out zero-point energy, which matters with so much hydrogen.", "A label such as Rb1 counts that element's sites, in the structure's order.", "The formation energy is relative to bcc Rb, O₂ molecules, H₂ molecules and solid I₂.", "Our list of phases has no other structure of this formula, so none was compared.", "The gap in r²SCAN+rVV10 is typically 20 to 30% too narrow, by our tests."], "values": {"formation_energy_eV_per_atom": -1.551, "energy_above_hull_meV_per_atom": 6, "cohesive_energy_eV_per_atom": 3.21, "band_gap_eV": 3.91, "gap_is_direct": true, "least_direct_gap_eV": 3.91, "density_g_per_cm3": 3.63, "volume_Å3_per_atom": 28.82, "magnetic_order": "none", "formation_energy_with_spin_orbit_eV_per_atom": -1.546, "band_gap_with_spin_orbit_eV": 3.81, "least_direct_gap_with_spin_orbit_eV": 3.81, "dimensions_of_bonding": 3, "is_polar": false, "nearest_neighbours_Å": {"O–H": 0.97, "Rb–O": 2.68, "H–I": 3.31}, "neighbours": {"Rb1": "2 O at 2.90 Å (101° apart), 4 I (2 at 3.67, 1 at 3.70 and 1 at 3.72 Å) and 1 Rb at 3.72 Å [RbO₂I₄ octahedron, angles 75 to 101°]", "Rb2": "3 O (1 at 2.68 and 2 at 2.93 Å), 3 I (2 at 3.69 and 1 at 3.77 Å) and 1 Rb at 3.72 Å [RbO₃I₃ octahedron, angles 74 to 101°]", "O": "1 H at 0.97 Å and 5 Rb (1 at 2.68, 2 at 2.90 and 2 at 2.93 Å)", "H": "1 O at 0.97 Å, facing 2 I at 3.31 Å (O–H···I 137°, beyond van der Waals contact)", "I": "2 H at 3.31 Å (bonded to other atoms) and 7 Rb at 3.67 to 3.77 Å"}, "lowest_mixture_of_other_formulas": [{"formula": "RbOH", "space_group": "Cmc2_1", "share_of_atoms": 0.6, "formation_energy_eV_per_atom": -1.456, "structure_is_from": "the Materials Project"}, {"formula": "RbI", "space_group": "Fm-3m", "share_of_atoms": 0.4, "formation_energy_eV_per_atom": -1.71, "structure_is_from": "the Materials Project"}], "energy_above_that_mixture_meV_per_atom": 6}, "structure": {"cell": {"a": 7.313, "b": 4.483, "c": 9.294, "beta": 108.93}, "sites": [["Rb", "2e", 0.1975, 0.25, 0.369], ["Rb", "2e", 0.2048, 0.25, 0.9702], ["O", "2e", 0.8209, 0.25, 0.8337], ["H", "2e", 0.6813, 0.25, 0.7957], ["I", "2e", 0.6703, 0.25, 0.2998]], "relaxed_in": "r²SCAN+rVV10", "before_relaxation": {"source": "a calculated one, made by putting other elements into a structure from the Materials Project or the Crystallography Open Database and relaxing it with the learned potential PET-OMat", "space_group": "P2_1/m", "cell": {"a": 7.523, "b": 4.6, "c": 9.474, "beta": 108.56}, "sites": [["Rb", "2e", 0.1988, 0.25, 0.3726], ["Rb", "2e", 0.2021, 0.25, 0.9695], ["O", "2e", 0.824, 0.25, 0.8315], ["H", "2e", 0.6872, 0.25, 0.7961], ["I", "2e", 0.67, 0.25, 0.2979]]}}, "notes_on_the_results": {"notes": ["No moments survive from a start with parallel spins.", "The band gap is direct, at Γ."], "on_the_method": {"known_error": "On compounds with a large volume per atom in our tests, it missed measured formation enthalpies by 0.06 eV per atom and volumes by 1.7% on average. Its competing phases and elements may have used any of our builds. Put on one zero, their energies agreed within 0.13 meV per atom in nine of ten, but about one magnetic run in fifty ended in another state."}}, "run_times": {"relaxation_and_ground_state": ["The learned potential PET-MAD, first guess at the structure, which DFT may not use (10 atoms): 11 s on 4 vCPUs (Intel Xeon).", "r²SCAN+rVV10 single point, 2 runs (10 atoms): 6 s (24 k-points) and 11 s (36 k-points, spin-polarised) on 4 vCPUs (AMD EPYC).", "r²SCAN+rVV10 single point (10 atoms, 140 k-points): 8 s on 16 vCPUs (AMD EPYC).", "r²SCAN+rVV10 relaxation (10 atoms, 36 k-points, 5 steps): 8 s on 16 vCPUs (AMD EPYC).", "r²SCAN+rVV10 single point with band energies (10 atoms, 36 k-points, bands at 83 k-points): 7 s on 16 vCPUs (AMD EPYC).", "r²SCAN+rVV10 single point with band energies (10 atoms, 36 k-points, bands at 20 k-points): 9 s on 4 vCPUs (AMD EPYC).", "r²SCAN+rVV10+SOC single point with band energies (10 atoms, 24 k-points, bands at 13 k-points): 8 s on 16 vCPUs (AMD EPYC).", "Together these used 11 vCPU-minutes."]}}